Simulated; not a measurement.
{"formula": "CaRh3Si2", "space_group": "Imma", "property": "relaxed structure and formation energy", "method": {"name": "r²SCAN", "program": "dft", "known_error": "On alloys and other crystals with few anions or none in our tests, it missed measured formation enthalpies by 0.05 eV per atom and volumes by 1.5% on average. Its competing phases and elements may have used one too. Put on one zero, their energies agreed within 0.13 meV per atom in nine of ten, but about one magnetic run in fifty ended in another state."}, "notes": ["A learned potential took the relaxation's first steps, and DFT finished it. No distortion of lower symmetry was looked for, except any that an order of spins or orbitals brings, so the crystal may be unstable against one.", "The hull is built from a list of measured and predicted phases of these elements, in the same method. Most of those were relaxed by a learned potential and then loosely by DFT, which in a few left the potential's cell as it was.", "In our tests the cohesive energies of 22 transition metals missed by 0.4 eV per atom on average, and a compound carries its elements' errors in proportion.", "The states at the Fermi level are averaged over about 0.1 eV.", "A label such as Rh1 counts that element's sites, in the structure's order.", "The formation energy is relative to fcc Ca, fcc Rh and diamond Si."], "caution": "Some of these results are doubtful; see the notes after them.", "values": {"formation_energy_eV_per_atom": -0.993, "energy_above_hull_meV_per_atom": 0, "cohesive_energy_eV_per_atom": 5.62, "band_gap_eV": 0.0, "states_at_fermi_level_per_eV_per_atom": 0.34, "unenhanced_sommerfeld_coefficient_mJ_per_K2_per_mol_of_atoms": 0.81, "density_g_per_cm3": 7.06, "volume_Å3_per_atom": 15.87, "magnetic_order": "none", "dimensions_of_bonding": 3, "is_polar": false, "nearest_neighbours_Å": {"Rh–Si": 2.39, "Ca–Rh": 3.11}, "neighbours": {"Ca": "12 Rh at 3.11 to 3.51 Å, 6 Si (2 at 3.16, 2 at 3.21 and 2 at 3.36 Å) and 2 Ca at 3.53 Å", "Rh1": "4 Si at 2.44 Å, 4 Rh at 2.81 Å and 4 Ca (2 at 3.16 and 2 at 3.45 Å)", "Rh2": "4 Si (2 at 2.39 and 2 at 2.41 Å), 5 Rh (2 at 2.81, 2 at 2.84 and 1 at 3.03 Å) and 4 Ca (2 at 3.11 and 2 at 3.51 Å)", "Si": "6 Rh (2 at 2.39, 2 at 2.41 and 2 at 2.44 Å), 2 Si at 2.68 and 3.34 Å and 3 Ca (1 at 3.16, 1 at 3.21 and 1 at 3.36 Å)"}, "lowest_mixture_of_other_formulas": [{"formula": "Ca5Rh19Si12", "space_group": "P-62m", "share_of_atoms": 0.621, "formation_energy_eV_per_atom": -0.978, "structure_is_by_analogy": true}, {"formula": "Ca4Rh9Si5", "space_group": "R-3m", "share_of_atoms": 0.207, "formation_energy_eV_per_atom": -0.904, "structure_is_by_analogy": true}, {"formula": "CaRh2Si2", "space_group": "I4/mmm", "share_of_atoms": 0.172, "formation_energy_eV_per_atom": -1.046, "structure_is_from": "the Materials Project"}], "energy_above_that_mixture_meV_per_atom": -19}, "structure": {"cell": {"a": 7.028, "b": 9.691, "c": 5.592}, "sites": [["Ca", "4e", 0, 0.25, 0.7188], ["Rh", "4c", 0.25, 0.25, 0.25], ["Rh", "8f", 0.2844, 0, 0], ["Si", "8h", 0, 0.0775, 0.198]], "relaxed_in": "r²SCAN", "before_relaxation": {"source": "a calculated one, made by putting other elements into a structure from the Materials Project or the Crystallography Open Database and relaxing it with the learned potential PET-OMat", "space_group": "Imma", "cell": {"a": 7.098, "b": 9.761, "c": 5.616}, "sites": [["Ca", "4e", 0, 0.25, 0.723], ["Rh", "4c", 0.25, 0.25, 0.25], ["Rh", "8f", 0.2837, 0, 0], ["Si", "8h", 0, 0.078, 0.1996]]}}, "notes_on_the_results": {"notes": ["Learned potentials relaxed some other structures of this formula and put them higher, and DFT didn't calculate them, so one may still be lower. The nearest is in space group P6/mmm, and is estimated to lie about 30 meV per atom higher.", "The relaxed crystal is itself among the listed phases, one from our own calculations.", "No lower state came from starting with parallel spins."]}, "run_times": {"relaxation_and_ground_state": ["The learned potential PET-MAD, first guess at the structure, which DFT may not use (12 atoms): 10 s on 4 vCPUs (Intel Xeon).", "r²SCAN single point, 4 runs (12 atoms): from 12 s (48 k-points, spin-polarised) to 21 s (160 k-points, spin-polarised, light settings) on 4 vCPUs (AMD EPYC), summing to 65 s.", "r²SCAN single point (12 atoms, 576 k-points): 10 s on 16 vCPUs (AMD EPYC).", "r²SCAN relaxation, 2 runs (12 atoms): 11 s (240 k-points, 5 steps) and 16 s (576 k-points, 4 steps) on 16 vCPUs (AMD EPYC).", "r²SCAN single point with band energies (12 atoms, 240 k-points, bands at 188 k-points): 15 s on 16 vCPUs (AMD EPYC).", "Together these used 19 vCPU-minutes."]}}